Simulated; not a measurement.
{"material": "amorphous Ti₀.₉Zr₀.₁O₂ on monolayer MoS₂", "family": "amorphous insulators on monolayer channels", "design": {"channel": "MoS2", "host": "Ti", "guest": "Zr", "share": 0.1, "nitrogen": 0}, "what": "one periodic stack of amorphous Ti₀.₉Zr₀.₁O₂ and monolayer MoS₂, with two interfaces", "formula": "Mo12Ti34Zr4H8O80S24", "method": "A stack is periodic, with one perfect trigonal prismatic sheet of 12 formula units between the two faces of a film of the insulator. The film was melted and quenched alone by the learned potential PET-MAD, with every mass set to 25 u, and four hydrogens on each face, which extra anions balance (two H₂O in an oxide). Restraints kept it within 21 Å, the anions apart, and each hydrogen on an anion near its face. That potential, with D3's dispersion, laid the sheet on the film and set the stack's height. Then r²SCAN+rVV10 relaxed its atoms for up to about eight steps at Γ, and r²SCAN at one other k-point lined up the sheet and the film's middle by the potentials at their atoms. The insulator's edges are medians over 6 cells of the glass alone, which PET-MAD quenched and r²SCAN relaxed. They are from PBE0 with 1/ε∞ of exact exchange, in one snapshot of PET-MAD's zero-point and 300 K vibrations. The sheet is cut from the 2H crystal, as r²SCAN+rVV10 relaxes that. Its edges are the free sheet's in HSE06, each moved as spin–orbit coupling moves r²SCAN's. The code is our DFT code, but for the crystal, the spin–orbit shifts and the glass's ε∞, which are VASP's.", "check_against_measurements": {"summary": "This method failed its check, against 20 barriers for holes by photoemission on MoS₂ and WS₂ of one or more layers. A change of insulator was 1.31 eV off (root mean square), where 0.5 was allowed and predicting no change gives 1.28. The values were 1.0 eV off, and the worst, one each of TiO₂ and ZnO, 2.5 eV. Three changes of channel on silica were 0.95 eV off, against 0.57. Six conduction edges by internal photoemission were from 0.4 eV too low to 1.4 eV too high. These figures are from before hydrogen was tethered to the anions in the melt. The channel's gap, which the barrier for electrons subtracts, is unchecked, as are the density, the permittivity and the bonds.", "properties": {}}, "caveats": ["The barriers rest on the dipoles of the film's faces, which the potential and the assumed amount of hydrogen set, and the standard errors leave that out. The potential feels no long-range field, and nothing keeps a film unpolarised. So a stack's barriers are for the film's middle, between faces whose own can differ by 2 eV. An insulator that is grown on a sheet may meet it quite differently, and its screening of the sheet's gap isn't included.", "A stack has a gap if r²SCAN gives it over 0.3 eV at its one k-point. The others are averaged in, and the mean is unsound if they are the majority.", "By our own rule, a cell is partly crystallised if its cations' strongest Bragg peak is over half a perfect crystal's. Glassy ones have 0.15 to 0.4 of it, and some lie between.", "The hybrid's gaps of these glasses can miss those of real films by about 2 eV either way. Silica's is 9.9 eV against a measured 8.9 (Afanas'ev and Stesmans, 2000).", "The quick quench leaves defects in some films, such as molecules of water, or silicon with under four anions."], "against_photoemission": "This very pair wasn't compared. In the check's TiO₂ on monolayer MoS₂, the barrier for holes is within 0.1 eV of one group's measured value. In the check's TiO₂ on multilayer MoS₂, the barrier for holes is 2.49 eV above one group's measured value. Those two groups' measurements conflict by about 2.5 eV, once the calculated change with thickness is allowed for. This design may miss by another amount.", "this_stack": {"electron_barrier_ev": 0.365, "hole_barrier_ev": 2.382, "r2scan_gap_at_one_k_point_ev": 1.496}, "mean_of_all_stacks": {"electron_barrier_ev": 0.521, "hole_barrier_ev": 2.227, "percent_with_a_gap": 100.0}, "partly_crystallised": false, "strongest_bragg_peak_of_the_cations": 0.206, "closest_pair_across_without_hydrogen": {"atoms": "S–O", "angstrom": 2.9}, "hydrogens_on_no_anion": 0, "oxygens_with_two_or_more_hydrogens": 2, "quench_ps": 15.0, "structure_from_learned_potential": {"lattice_angstrom": [[11.0, 0.0, 0.0], [-5.5, 9.526, 0.0], [0.0, 0.0, 24.147]], "sites_fractional": [["Mo", 0.1562, 0.6544, 0.0565], ["S", 0.8211, 0.3205, 0.993], ["S", 0.822, 0.3214, 0.1218], ["Mo", 0.3215, 0.9866, 0.0573], ["S", 0.9886, 0.6537, 0.9925], ["S", 0.9907, 0.6558, 0.1209], ["Mo", 0.1526, 0.1519, 0.0572], ["S", 0.8201, 0.8203, 0.9924], ["S", 0.8204, 0.8202, 0.1209], ["Mo", 0.3202, 0.4864, 0.0567], ["S", 0.9868, 0.154, 0.9926], ["S", 0.9868, 0.1538, 0.1213], ["Mo", 0.4883, 0.821, 0.0572], ["S", 0.1538, 0.4863, 0.9923], ["S", 0.1548, 0.4875, 0.1211], ["Mo", 0.4871, 0.3191, 0.0569], ["S", 0.1535, 0.9858, 0.993], ["S", 0.1537, 0.9864, 0.1216], ["Mo", 0.6534, 0.6537, 0.0567], ["S", 0.3187, 0.3174, 0.9932], ["S", 0.3203, 0.3198, 0.1212], ["Mo", 0.8201, 0.9873, 0.0568], ["S", 0.487, 0.6537, 0.9924], ["S", 0.4871, 0.6534, 0.1212], ["Mo", 0.6551, 0.1543, 0.0577], ["S", 0.3238, 0.8218, 0.9931], ["S", 0.3221, 0.8205, 0.1215], ["Mo", 0.8224, 0.4874, 0.0573], ["S", 0.4893, 0.1536, 0.9932], ["S", 0.4877, 0.1541, 0.1217], ["Mo", 0.9878, 0.8202, 0.0568], ["S", 0.6557, 0.4872, 0.9932], ["S", 0.653, 0.4872, 0.1207], ["Mo", 0.9874, 0.3207, 0.0571], ["S", 0.654, 0.9883, 0.9928], ["S", 0.6542, 0.9873, 0.1217], ["O", 0.6266, 0.343, 0.2851], ["O", 0.4685, 0.4275, 0.8848], ["O", 0.1426, 0.8435, 0.7684], ["Ti", 0.7134, 0.4887, 0.6899], ["Zr", 0.3337, 0.2467, 0.8411], ["Ti", 0.406, 0.9907, 0.5012], ["Ti", 0.1063, 0.9868, 0.5149], ["O", 0.2974, 0.6676, 0.6459], ["O", 0.6809, 0.3117, 0.3965], ["Ti", 0.8125, 0.8175, 0.7048], ["O", 0.6616, 0.6198, 0.7212], ["O", 0.97, 0.3549, 0.4139], ["O", 0.5921, 0.6669, 0.8403], ["Ti", 0.8826, 0.4567, 0.4094], ["O", 0.4539, 0.6891, 0.5676], ["Ti", 0.568, 0.3495, 0.4481], ["O", 0.2727, 0.8973, 0.4429], ["O", 0.1264, 0.4124, 0.5839], ["O", 0.0994, 0.2455, 0.3616], ["O", 0.306, 0.1686, 0.3519], ["Ti", 0.176, 0.4984, 0.4318], ["O", 0.8252, 0.749, 0.2873], ["Zr", 0.2452, 0.974, 0.7085], ["Ti", 0.5022, 0.7319, 0.637], ["O", 0.8405, 0.8292, 0.7794], ["O", 0.6348, 0.5698, 0.4577], ["O", 0.9851, 0.2194, 0.7655], ["Ti", 0.7466, 0.5351, 0.2938], ["O", 0.7064, 0.1525, 0.7691], ["O", 0.8127, 0.6277, 0.5575], ["Ti", 0.8575, 0.953, 0.582], ["O", 0.5199, 0.1132, 0.5665], ["O", 0.1572, 0.8359, 0.6468], ["Ti", 0.6444, 0.2197, 0.329], ["O", 0.0018, 0.5203, 0.7984], ["O", 0.7981, 0.9965, 0.7143], ["Ti", 0.5176, 0.5813, 0.402], ["O", 0.4204, 0.5369, 0.677], ["O", 0.8505, 0.9832, 0.8674], ["Ti", 0.5808, 0.2219, 0.7574], ["Ti", 0.7379, 0.434, 0.5624], ["Ti", 0.3361, 0.0351, 0.3794], ["O", 0.8999, 0.2827, 0.8491], ["O", 0.2565, 0.9035, 0.2381], ["Ti", 0.9004, 0.3403, 0.7763], ["Ti", 0.1662, 0.2998, 0.5403], ["Zr", 0.0498, 0.7079, 0.827], ["O", 0.7257, 0.8143, 0.6305], ["O", 0.7686, 0.4021, 0.7419], ["O", 0.0651, 0.6067, 0.584], ["O", 0.2779, 0.5698, 0.7549], ["O", 0.8662, 0.9847, 0.3438], ["Ti", 0.7875, 0.8034, 0.3591], ["O", 0.196, 0.7738, 0.8831], ["Ti", 0.9909, 0.7246, 0.616], ["Zr", 0.4864, 0.6169, 0.7603], ["O", 0.0191, 0.9825, 0.6971], ["Ti", 0.9925, 0.1296, 0.6951], ["O", 0.4555, 0.0375, 0.7249], ["O", 0.4835, 0.0542, 0.3371], ["O", 0.5654, 0.3397, 0.5221], ["O", 0.2254, 0.5883, 0.4942], ["O", 0.3404, 0.5644, 0.3938], ["Ti", 0.2262, 0.2289, 0.4037], ["Ti", 0.9701, 0.4221, 0.6146], ["O", 0.3284, 0.3209, 0.5645], ["O", 0.6014, 0.3867, 0.618], ["O", 0.6239, 0.5954, 0.3418], ["O", 0.1443, 0.0645, 0.442], ["Ti", 0.226, 0.5013, 0.6889], ["O", 0.5344, 0.342, 0.7137], ["O", 0.5467, 0.8049, 0.7256], ["O", 0.8919, 0.759, 0.4051], ["Ti", 0.8156, 0.6925, 0.486], ["O", 0.8954, 0.7227, 0.8681], ["O", 0.9244, 0.1159, 0.6247], ["O", 0.5199, 0.2387, 0.8207], ["Ti", 0.6339, 0.0078, 0.7114], ["O", 0.3046, 0.0735, 0.883], ["O", 0.8137, 0.308, 0.5672], ["O", 0.1815, 0.2983, 0.6862], ["Ti", 0.7923, 0.8008, 0.8491], ["Ti", 0.4217, 0.2285, 0.5862], ["O", 0.7963, 0.8436, 0.5054], ["O", 0.886, 0.7047, 0.6793], ["O", 0.8003, 0.2026, 0.3229], ["O", 0.5587, 0.9276, 0.6358], ["O", 0.8092, 0.487, 0.4731], ["O", 0.8264, 0.5595, 0.2257], ["O", 0.2688, 0.1469, 0.758], ["O", 0.9913, 0.8882, 0.5833], ["Ti", 0.967, 0.1639, 0.841], ["Ti", 0.6674, 0.1022, 0.5952], ["Ti", 0.2638, 0.666, 0.5651], ["O", 0.4261, 0.3786, 0.4172], ["Ti", 0.6909, 0.9326, 0.4713], ["Ti", 0.9081, 0.1629, 0.3697], ["O", 0.3316, 0.162, 0.6517], ["O", 0.3139, 0.8389, 0.5476], ["O", 0.0757, 0.6137, 0.4125], ["Ti", 0.0896, 0.7866, 0.4145], ["O", 0.7147, 0.1725, 0.6633], ["O", 0.1433, 0.2208, 0.8615], ["O", 0.2832, 0.065, 0.5389], ["O", 0.8664, 0.5283, 0.3409], ["O", 0.0263, 0.7978, 0.4897], ["O", 0.019, 0.4152, 0.6868], ["O", 0.5359, 0.9505, 0.4736], ["O", 0.6413, 0.7874, 0.4102], ["O", 0.4471, 0.1521, 0.4451], ["O", 0.384, 0.4042, 0.7784], ["O", 0.1861, 0.3412, 0.4654], ["O", 0.0408, 0.11, 0.5352], ["O", 0.7356, 0.0103, 0.547], ["O", 0.1649, 0.8826, 0.352], ["Ti", 0.3435, 0.2999, 0.7126], ["O", 0.8507, 0.4988, 0.6345], ["O", 0.8151, 0.0807, 0.4351], ["H", 0.3532, 0.9684, 0.2467], ["H", 0.9092, 0.807, 0.2663], ["H", 0.8216, 0.478, 0.2085], ["H", 0.2123, 0.8804, 0.2742], ["H", 0.5368, 0.4206, 0.9075], ["H", 0.5436, 0.5701, 0.8616], ["H", 0.2342, 0.8737, 0.8905], ["H", 0.39, 0.071, 0.8773]]}, "structure_after_r2scan": {"lattice_angstrom": [[11.0, 0.0, 0.0], [-5.5, 9.526, 0.0], [0.0, 0.0, 24.147]], "sites_fractional": [["Mo", 0.1368, 0.6272, 0.0565], ["S", 0.8022, 0.2932, 0.9931], ["S", 0.8035, 0.2944, 0.1227], ["Mo", 0.3012, 0.9594, 0.0571], ["S", 0.9691, 0.6263, 0.9925], ["S", 0.9725, 0.6285, 0.1212], ["Mo", 0.1345, 0.1256, 0.057], ["S", 0.801, 0.7941, 0.9931], ["S", 0.8022, 0.793, 0.1222], ["Mo", 0.3021, 0.4594, 0.0569], ["S", 0.9678, 0.127, 0.9925], ["S", 0.9693, 0.127, 0.1221], ["Mo", 0.4692, 0.7937, 0.0574], ["S", 0.1356, 0.4595, 0.9921], ["S", 0.1366, 0.4609, 0.1216], ["Mo", 0.4676, 0.2919, 0.057], ["S", 0.1338, 0.9588, 0.9923], ["S", 0.1343, 0.9597, 0.1216], ["Mo", 0.6349, 0.6268, 0.0574], ["S", 0.3005, 0.2912, 0.9926], ["S", 0.3012, 0.2923, 0.1217], ["Mo", 0.802, 0.9605, 0.0577], ["S", 0.4689, 0.6272, 0.9925], ["S", 0.4681, 0.626, 0.122], ["Mo", 0.636, 0.1269, 0.0581], ["S", 0.3039, 0.7942, 0.9923], ["S", 0.302, 0.7933, 0.1219], ["Mo", 0.8037, 0.4605, 0.0576], ["S", 0.4703, 0.126, 0.9932], ["S", 0.4674, 0.1258, 0.1221], ["Mo", 0.9686, 0.793, 0.0571], ["S", 0.637, 0.4602, 0.9934], ["S", 0.6337, 0.4585, 0.1213], ["Mo", 0.9693, 0.2939, 0.0575], ["S", 0.636, 0.9613, 0.9929], ["S", 0.6354, 0.9597, 0.1226], ["O", 0.635, 0.352, 0.2886], ["O", 0.4774, 0.4352, 0.8863], ["O", 0.1607, 0.8625, 0.7683], ["Ti", 0.7162, 0.4975, 0.6868], ["Zr", 0.3313, 0.245, 0.8376], ["Ti", 0.4174, 0.003, 0.5015], ["Ti", 0.1141, 0.9995, 0.5157], ["O", 0.306, 0.6759, 0.6464], ["O", 0.6916, 0.3171, 0.3978], ["Ti", 0.8244, 0.8207, 0.7099], ["O", 0.668, 0.6333, 0.7225], ["O", 0.9823, 0.3635, 0.4139], ["O", 0.6023, 0.6903, 0.834], ["Ti", 0.8929, 0.4641, 0.4101], ["O", 0.4628, 0.6987, 0.5684], ["Ti", 0.5785, 0.3596, 0.4471], ["O", 0.2831, 0.9078, 0.4441], ["O", 0.1321, 0.4173, 0.587], ["O", 0.113, 0.2571, 0.3605], ["O", 0.3169, 0.1752, 0.3516], ["Ti", 0.1867, 0.507, 0.4324], ["O", 0.8571, 0.7606, 0.2899], ["Zr", 0.2504, 0.984, 0.7076], ["Ti", 0.5104, 0.7398, 0.6384], ["O", 0.8844, 0.8135, 0.7812], ["O", 0.6458, 0.5784, 0.4556], ["O", 0.9924, 0.2331, 0.7643], ["Ti", 0.7559, 0.5452, 0.2952], ["O", 0.7139, 0.1627, 0.7668], ["O", 0.8205, 0.6362, 0.5565], ["Ti", 0.8618, 0.9562, 0.5843], ["O", 0.5283, 0.1238, 0.5669], ["O", 0.162, 0.8422, 0.647], ["Ti", 0.6567, 0.2278, 0.3295], ["O", 0.9949, 0.5395, 0.7944], ["O", 0.8048, 0.9918, 0.7203], ["Ti", 0.5304, 0.5938, 0.4003], ["O", 0.4233, 0.5398, 0.6784], ["O", 0.8544, 0.9941, 0.8559], ["Ti", 0.5862, 0.2313, 0.7562], ["Ti", 0.7461, 0.4417, 0.5603], ["Ti", 0.3478, 0.043, 0.3795], ["O", 0.9071, 0.3011, 0.8461], ["O", 0.1821, 0.8837, 0.241], ["Ti", 0.9091, 0.3594, 0.7733], ["Ti", 0.1761, 0.3134, 0.5395], ["Zr", 0.0203, 0.7231, 0.8207], ["O", 0.7323, 0.821, 0.6317], ["O", 0.7719, 0.4092, 0.7377], ["O", 0.0728, 0.6128, 0.5841], ["O", 0.2767, 0.5723, 0.7556], ["O", 0.8833, 0.9963, 0.344], ["Ti", 0.8047, 0.8151, 0.3581], ["O", 0.1586, 0.7794, 0.8796], ["Ti", 0.9982, 0.7313, 0.6144], ["Zr", 0.4883, 0.6281, 0.7629], ["O", 0.0316, 0.9905, 0.6985], ["Ti", 0.9967, 0.1322, 0.6972], ["O", 0.4666, 0.0505, 0.7225], ["O", 0.4964, 0.0619, 0.3386], ["O", 0.5724, 0.3489, 0.5211], ["O", 0.2305, 0.5868, 0.4972], ["O", 0.3532, 0.5773, 0.3955], ["Ti", 0.2374, 0.2378, 0.4029], ["Ti", 0.975, 0.4278, 0.6149], ["O", 0.3383, 0.3358, 0.5641], ["O", 0.6071, 0.3975, 0.617], ["O", 0.6389, 0.612, 0.3394], ["O", 0.1512, 0.0751, 0.4425], ["Ti", 0.2285, 0.507, 0.6892], ["O", 0.5399, 0.3531, 0.7133], ["O", 0.5433, 0.8129, 0.7244], ["O", 0.9036, 0.767, 0.4061], ["Ti", 0.8258, 0.7037, 0.4853], ["O", 0.8732, 0.7185, 0.8767], ["O", 0.9272, 0.1173, 0.6274], ["O", 0.5249, 0.2464, 0.8198], ["Ti", 0.6395, 0.0161, 0.7116], ["O", 0.306, 0.0803, 0.8828], ["O", 0.8199, 0.3154, 0.5657], ["O", 0.1846, 0.3055, 0.6872], ["Ti", 0.792, 0.8058, 0.8461], ["Ti", 0.4283, 0.2398, 0.5858], ["O", 0.8064, 0.8537, 0.5057], ["O", 0.8886, 0.7079, 0.6769], ["O", 0.8139, 0.2125, 0.3228], ["O", 0.5682, 0.9364, 0.6351], ["O", 0.8173, 0.4942, 0.4739], ["O", 0.8173, 0.5615, 0.2246], ["O", 0.2736, 0.1597, 0.7575], ["O", 1.0, 0.898, 0.5838], ["Ti", 0.9709, 0.1788, 0.8387], ["Ti", 0.6756, 0.1085, 0.5945], ["Ti", 0.2751, 0.6767, 0.566], ["O", 0.4386, 0.39, 0.4146], ["Ti", 0.7027, 0.9431, 0.471], ["Ti", 0.9213, 0.1735, 0.3694], ["O", 0.3395, 0.1762, 0.6513], ["O", 0.323, 0.8483, 0.5473], ["O", 0.0858, 0.6212, 0.415], ["Ti", 0.1008, 0.7949, 0.4167], ["O", 0.729, 0.1792, 0.6625], ["O", 0.1484, 0.2302, 0.8584], ["O", 0.2917, 0.0762, 0.5388], ["O", 0.8762, 0.5337, 0.3419], ["O", 0.0359, 0.8093, 0.4911], ["O", 0.0224, 0.4265, 0.6882], ["O", 0.5474, 0.9617, 0.4747], ["O", 0.6565, 0.7984, 0.41], ["O", 0.4545, 0.161, 0.4453], ["O", 0.3948, 0.4155, 0.7799], ["O", 0.1967, 0.3483, 0.4639], ["O", 0.0517, 0.1243, 0.5367], ["O", 0.7468, 0.0196, 0.5468], ["O", 0.1756, 0.8894, 0.3538], ["Ti", 0.3517, 0.3174, 0.712], ["O", 0.8553, 0.5045, 0.6325], ["O", 0.8265, 0.0914, 0.4349], ["H", 0.281, 0.9314, 0.2327], ["H", 0.9446, 0.8103, 0.2695], ["H", 0.7891, 0.4748, 0.205], ["H", 0.1804, 0.8787, 0.2813], ["H", 0.5438, 0.4349, 0.9132], ["H", 0.5256, 0.5307, 0.8696], ["H", 0.2111, 0.8806, 0.8857], ["H", 0.3928, 0.0781, 0.8819]]}, "definitions": "The barrier for holes is the channel's valence edge less the insulator's, and that for electrons is the insulator's conduction edge less the channel's. By our own rule, the glass's valence edge passes over one filled level for every 20 anions, which in oxides usually puts it 0.2 to 0.7 eV under the highest, and with nitrogen can put it further. Its conduction edge passes over up to as many empty levels that are spread over fewer than ten atoms.", "run_times": ["r²SCAN and HSE06 on the channel in our DFT code, 2 runs (3 to 12 atoms): 8 to 30 s each on 16 vCPUs (AMD EPYC, Intel Xeon).", "melt, quench and vibrations of the glass with PET-MAD, 6 runs (102 atoms): 1,871 to 3,181 s each on 4 vCPUs (AMD EPYC).", "r²SCAN relaxation of the glass in our DFT code, 6 runs (102 atoms): 281 to 571 s each on 16 vCPUs (AMD EPYC, Intel Xeon).", "levels of the glass in our DFT code, once with HSE06 and twice with dielectric-dependent PBE0, 6 runs (102 atoms): 290 to 470 s each on 16 vCPUs (AMD EPYC, Intel Xeon).", "melt and quench of the film with PET-MAD, 16 runs (126 atoms): 878 to 4,429 s each on 4 vCPUs (AMD EPYC, Intel Xeon).", "relaxation of the sheet on the film with PET-MAD and D3, 16 runs (162 atoms): 410 to 1,611 s each on 4 vCPUs (AMD EPYC, Intel Xeon).", "r²SCAN+rVV10 relaxation of the stack in our DFT code, 15 runs (162 atoms): 62 to 128 s each on 16 vCPUs (AMD EPYC, Intel Xeon).", "r²SCAN+rVV10 relaxation of the stack in our DFT code, with no result as it stopped with an error, 2 runs: 146 to 153 s each on 16 vCPUs (AMD EPYC)."]}